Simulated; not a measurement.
{"formula": "BaBr2·2H2O", "space_group": "C2/c", "property": "elastic stiffness", "method": {"name": "r²SCAN, from the stresses under strains of about 1% with the atoms relaxed, at 0 K", "program": "dft", "known_error": "In our tests of r²SCAN on semiconductors and insulators without moments, the bulk modulus was typically 6% from the measured one (167 crystals), and the shear modulus 4%, mostly too high (57)."}, "notes": ["The constants are the independent ones, in Voigt's notation, with x along a and y in the plane of a and b.", "The first three moduli are a polycrystal's, as Hill's means of Reuss's and Voigt's bounds, and they give the sound speeds and the Debye temperature. The hydrostatic bulk modulus is a single crystal's, in the limit of zero pressure. The minimum conductivity is Cahill's estimate of what vibrations alone would carry in the same solid fully disordered, at high temperature, and isn't the crystal's.", "An elastically stable crystal can still have unstable vibrations.", "The remaining notes are on the crystal's structure and ground state.", "The gap in r²SCAN is typically 20 to 30% too narrow, by our tests."], "values": {"bulk_modulus_GPa": 28.0, "shear_modulus_GPa": 13.4, "young_modulus_GPa": 34.6, "poisson_ratio": 0.29, "elastically_stable": true, "elastic_constants_GPa": {"C11": 48.7, "C12": 23.5, "C13": 17.0, "C22": 39.0, "C23": 18.5, "C33": 47.2, "C44": 15.0, "C55": 15.6, "C66": 15.7, "C15": 8.3, "C25": 2.0, "C35": -6.7, "C46": 1.0}, "density_g_per_cm3": 3.83, "hydrostatic_bulk_modulus_GPa": 27.9, "bulk_modulus_bounds_GPa": [27.9, 28.1], "shear_modulus_bounds_GPa": [12.4, 14.3], "universal_anisotropy_index": 0.79, "bulk_over_shear_modulus": 2.1, "young_moduli_along_x_y_z_GPa": [28.8, 25.1, 31.9], "linear_compressibilities_along_x_y_z_per_TPa": [9.94, 14.2, 11.8], "longitudinal_sound_speed_km_per_s": 3.46, "transverse_sound_speed_km_per_s": 1.87, "mean_sound_speed_km_per_s": 2.08, "debye_temperature_K": 246, "minimum_lattice_thermal_conductivity_W_per_m_K": 0.63}, "measured": ["Measured: density 3.7 g/cm³ (298 K).", "Measured: density 3.69 g/cm³ (monoclinic)."], "structure": {"cell": {"a": 10.496, "b": 7.165, "c": 8.381, "beta": 113.53}, "sites": [["Ba", "4e", 0, 0.1023, 0.25], ["O", "8f", 0.0073, 0.2387, 0.9408], ["H", "8f", 0.073, 0.3136, 0.6306], ["H", "8f", 0.0869, 0.3154, 0.95], ["Br", "8f", 0.2172, 0.4758, 0.3519]], "relaxed_in": "r²SCAN", "starting_structure": "a calculated one from the Materials Project"}, "ground_state": {"method": "r²SCAN", "program": "dft", "energy_above_hull_meV_per_atom": 0, "magnetic_order": "none"}, "run_times": {"this_property": ["r²SCAN relaxation in a fixed cell for the elastic constants, 9 runs (18 atoms, 75 k-points): from 9 s (5 steps) to 25 s (6 steps) on 16 vCPUs (AMD EPYC), summing to 2.3 min."]}}